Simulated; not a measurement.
{"property": "core-level binding energies and their shifts (XPS)", "surface": "bare β-Ga₂O₃(010)", "species": "SiMe2(NMe2)2 (bis(dimethylamino)dimethylsilane), adsorbed whole. 2 of its N are each bonded to 1 Ga of the surface.", "structure_from": "r²SCAN+rVV10 in our DFT code relaxed it, after a search with a learned potential. It's the lowest structure found in which the adsorbate stays whole, but the search also met a lower product of a reaction. In that functional it lies at -2.73 eV from the clean slab and the free adsorbate.", "series": ["Core levels after adsorption of SiMe2(NMe2)2 on bare oxides, changing the oxide", "Core levels after adsorption of SiMe2(NMe2)2 on β-Ga₂O₃(010), changing how the surface is ended"], "slab": "The slab was cut from the bulk crystal, with 6 planes, of which the lowest 2 are held. Its back is bare and relaxed. Here its cell has 48 Ga, 72 O, Si, 6 C, 18 H and 2 N in all, on 1.37 nm², which makes 0.73 of the added species per nm². The clean face is metastable, as a rearranged form of a slab of 120 atoms lies about 1.2 eV lower in r²SCAN+rVV10.", "definition": "A binding energy is the energy that takes one electron out of that atom's core shell, with the other electrons relaxed and the nuclei held, as in the main line of an X-ray photoelectron spectrum (XPS). It counts from the clean face's vacuum level, with the substrate's own lines held where they are on the clean face, as spectra are aligned in practice. A measured spectrum counts from the sample's Fermi level, and so lies several eV lower, so it's the distances between the lines here, the substrate's included, that compare with one. A shift is this line less the other, so that a positive one is a higher binding energy. Its initial-state part is the change in the depth of the shell's Kohn–Sham level without a hole, and its final-state part is the rest, which is negative where the hole is better screened. Satellites, multiplets and vibrations are left out.", "method": "Plane-wave PAW DFT in VASP 6.6.1, in r²SCAN, HSE06 and PBEsol, all on that one structure, with a cutoff of 450 eV, real-space projectors, Gaussian smearing of 0.05 eV, the Γ point, and the Coulomb kernel cut off across the vacuum. The PAW files are Ga_d, O, Si_GW, C, H and N_GW. Each energy is the difference of two self-consistent total energies, with and without the hole (ΔSCF). The hole is spherical and has no spin, and the rest of the core is frozen. The runs have no spin. The electron leaves the slab. Our own classical correction turns the thin slab, with a hole in every cell, into a thick solid with one hole. It treats the hole as a charge in a layered dielectric (after Komsa and Pasquarello, Phys. Rev. Lett. 110, 095505, 2013), whose permittivity is the slab's own answer to a field in r²SCAN. With a hole the bands' fillings are held, with few or no empty bands, so VASP's warnings of too few bands and of their order are expected. The energy is minimised until a step gains under 3 meV, or for at most 16 steps (twice, if those still gain over 30), in PBEsol from the ground state's orbitals, and then in each other functional from the last one's. That aims at the state which grows out of the ground state, though where the hole pulls an empty level down, electrons can drift into it. Charges are Bader's, from critic2, and count the hole's own. They're only a rough guide to a shift, since a hole makes its atom's basin swell, and the border between two atoms of one element moves easily. So a species' gain of Bader electrons overstates what the hole draws from the slab, most of all where its atom is bonded to the surface. A bond here is a distance within about 0.4 Å of the sum of two covalent radii.", "scale": "The calculation gives only differences, so each functional is made to match one measured line of each element, which no shift depends on: Si 2p3/2 at 107.1 eV in SiH4 gas (our estimate from the 107.3 eV that Ozaki et al., 2016 give for Si 2p, which we take for the doublet's centre); N 1s at 405.52 eV in NH3 gas (as given by Jana and Herbert, 2023); C 1s at 290.84 eV in CH4 gas (as given by Wang and Chong, 2025); Ga 2p3/2 at 1116.4 eV from the Fermi level in gallium (as given by the X-Ray Data Booklet), with HSE06 made to match r²SCAN on GaMe3 gas instead; O 1s at 539.9 eV in H2O gas (as given by Ozaki et al., 2016). ", "known_errors": "Our lab check was on OH, water and small molecules on oxides, half of them on TiO₂. r²SCAN missed 14 measured shifts between two lines of one element in one sample by 0.30 eV on average, or 11% of their mean size (HSE06 by 0.31 eV and PBEsol by 0.29 eV), and by 1.1 at most, and had the right sign in 14 of the 14 of 0.2 eV or more. It missed 4 distances between lines of unlike elements by 0.34 eV on average, or 0.16% (HSE06 by 0.26 eV and PBEsol by 0.53 eV), and by 0.5 at most. That met our own marks. It had no case like this one, with such a species on this sort of substrate, so these values' errors may be larger. The scale of Ga is set in a metallic crystal, and carries over to other materials less well. On such scales r²SCAN's binding energies of gases were off from measurements by -0.1 to +0.1 eV for Sn, -1.2 to -0.3 eV for Ti, -1.1 to -0.3 eV for Cr, +0.3 to +0.4 eV for Fe and +0.2 to +0.9 eV for Co (at most 0.3%), and no other element was tested. A distance between such a line and another element's has that error too, and shifts between like compounds should be surer. On the molecules by which we chose the PAW files, r²SCAN's shifts differed on average from those of all-electron PySCF, whose whole core relaxes, by 0.18 eV for Si (7%; 6 molecules; 0.11 eV in the final-state part alone), 0.04 eV for N (1%; 8 molecules; 0.02 eV in the final-state part alone), 0.05 eV for C (1%; 10 molecules; 0.03 eV in the final-state part alone), 0.04 eV for Ga (2%; 4 molecules; 0.29 eV in the final-state part alone) and 0.03 eV for O (2%; 8 molecules; 0.05 eV in the final-state part alone). In tests on a few insulators and semiconductors, a line moved by 0.03 eV on average and 0.16 at most with the holes twice as far apart, at the same coverage (21 holes, in PBEsol); by 0.03 eV on average and 0.10 at most with a thicker slab (9 holes, in PBEsol); by 0.01 eV on average and 0.08 at most with a finer k-mesh (15 holes, in PBEsol); by 0.03 eV on average and 0.13 at most with a cutoff of 600 eV and exact projectors (9 holes, in r²SCAN). Between our thin slabs of one compound, the distance of the substrate's own lines from each other varies by up to about 0.4 eV (0.7 in SrTiO₃). No shift of a surface species from a free molecule was checked against measurements, and such a one also has the error of the face's vacuum level. The lines are for this coverage, and include the field of the species in the other cells. In three PBEsol tests outside metals, a quarter of the coverage moved a line by 0.14 to 0.37 eV, or 14 to 27% of the species' change to the vacuum level. A line also depends on its structure: bonds 0.02 Å shorter moved one molecule's Hf 4f by 0.22 eV.", "substrate": {"about": "Its own lines are of a hole on one atom near the clean slab's middle, which is only 4 Å under its outermost atoms, moved by their initial-state shifts to the mean of that element's atoms there.", "binding_energy_eV": {"Ga 2p3/2": {"r²SCAN": 1123.11, "HSE06": 1123.21, "PBEsol": 1122.89}, "O 1s": {"r²SCAN": 536.34, "HSE06": 536.29, "PBEsol": 536.42}}, "standard_deviation_of_those_atoms'_levels_in_r²SCAN_eV": {"Ga": 0.11, "O": 0.21}, "electronic_permittivity_in_the_slab's_middle_in_r²SCAN": 3.9, "change_of_the_vacuum_level_from_the_clean_face's_in_r²SCAN_eV": -1.77}, "lines": [{"line": "Si 2p3/2", "atom": "Si1", "which_is": "Si in SiMe2(NMe2)2, bonded to 2 N and 2 C", "atoms_like_it_with_itself": 1, "bond_lengths_ang": {"N": [1.83, 1.83], "C": [1.85, 1.88]}, "height_over_the_clean_face's_outermost_heavy_atom_ang": 2.7, "binding_energy_eV": {"r²SCAN": 108.06, "HSE06": 108.13, "PBEsol": 107.97}, "shifts": [{"from": "free SiMe2(NMe2)2's Si bonded to 2 N and 2 C", "eV": {"r²SCAN": 2.12, "HSE06": 2.16, "PBEsol": 2.07}, "initial-state_part_in_r²SCAN_eV": 3.18, "final-state_part_in_r²SCAN_eV": -1.06}], "in_r²SCAN": {"bader_charge_without_and_with_the_hole_e": [2.87, 2.19], "species'_gain_of_bader_electrons_with_the_hole": 0.18, "correction_for_the_hole's_images_already_included_eV": 2.64}}, {"line": "N 1s", "atom": "N2", "which_is": "N in SiMe2(NMe2)2, bonded to 2 C and Si, and to Ga of the surface", "atoms_like_it_with_itself": 2, "bond_lengths_ang": {"C": [1.49, 1.5], "Si": [1.83], "surface Ga": [2.09]}, "height_over_the_clean_face's_outermost_heavy_atom_ang": 1.9, "binding_energy_eV": {"r²SCAN": 406.04, "HSE06": 406.13, "PBEsol": 406.13}, "shifts": [{"from": "free SiMe2(NMe2)2's N bonded to 2 C and Si", "eV": {"r²SCAN": 2.38, "HSE06": 2.45, "PBEsol": 2.32}, "initial-state_part_in_r²SCAN_eV": 3.79, "final-state_part_in_r²SCAN_eV": -1.41}], "in_r²SCAN": {"bader_charge_without_and_with_the_hole_e": [-1.47, -1.3], "species'_gain_of_bader_electrons_with_the_hole": 0.21, "range_of_the_like_atoms'_initial-state_shifts_from_this_one_eV": [0.0, 0.06], "correction_for_the_hole's_images_already_included_eV": 2.55}}, {"line": "C 1s", "atom": "C3", "which_is": "C in SiMe2(NMe2)2, bonded to 3 H and N", "atoms_like_it_with_itself": 4, "bond_lengths_ang": {"H": [1.09, 1.09, 1.1], "N": [1.5]}, "height_over_the_clean_face's_outermost_heavy_atom_ang": 2.1, "binding_energy_eV": {"r²SCAN": 292.04, "HSE06": 292.1, "PBEsol": 291.96}, "shifts": [{"from": "free SiMe2(NMe2)2's C bonded to 3 H and N", "eV": {"r²SCAN": 1.01, "HSE06": 1.05, "PBEsol": 0.94}, "initial-state_part_in_r²SCAN_eV": 2.19, "final-state_part_in_r²SCAN_eV": -1.18}], "in_r²SCAN": {"bader_charge_without_and_with_the_hole_e": [0.21, -0.82], "species'_gain_of_bader_electrons_with_the_hole": 0.14, "range_of_the_like_atoms'_initial-state_shifts_from_this_one_eV": [-0.12, 0.15], "correction_for_the_hole's_images_already_included_eV": 2.55}}, {"line": "C 1s", "atom": "C4", "which_is": "C in SiMe2(NMe2)2, bonded to 3 H and Si", "atoms_like_it_with_itself": 1, "bond_lengths_ang": {"H": [1.09, 1.09, 1.09], "Si": [1.85]}, "height_over_the_clean_face's_outermost_heavy_atom_ang": 2.8, "binding_energy_eV": {"r²SCAN": 290.48, "HSE06": 290.52, "PBEsol": 290.5}, "shifts": [{"from": "free SiMe2(NMe2)2's C bonded to 3 H and Si", "eV": {"r²SCAN": 0.9, "HSE06": 0.92, "PBEsol": 0.86}, "initial-state_part_in_r²SCAN_eV": 1.87, "final-state_part_in_r²SCAN_eV": -0.97}], "in_r²SCAN": {"bader_charge_without_and_with_the_hole_e": [-0.79, -1.42], "species'_gain_of_bader_electrons_with_the_hole": 0.12, "correction_for_the_hole's_images_already_included_eV": 2.66}}, {"line": "C 1s", "atom": "C5", "which_is": "C in SiMe2(NMe2)2, bonded to 3 H and Si", "atoms_like_it_with_itself": 1, "bond_lengths_ang": {"H": [1.09, 1.09, 1.09], "Si": [1.88]}, "height_over_the_clean_face's_outermost_heavy_atom_ang": 4.4, "binding_energy_eV": {"r²SCAN": 291.09, "HSE06": 291.13, "PBEsol": 291.1}, "shifts": [{"from": "free SiMe2(NMe2)2's C bonded to 3 H and Si", "eV": {"r²SCAN": 1.51, "HSE06": 1.53, "PBEsol": 1.47}, "initial-state_part_in_r²SCAN_eV": 2.37, "final-state_part_in_r²SCAN_eV": -0.86}], "in_r²SCAN": {"bader_charge_without_and_with_the_hole_e": [-0.73, -1.4], "species'_gain_of_bader_electrons_with_the_hole": 0.15, "correction_for_the_hole's_images_already_included_eV": 2.84}}, {"line": "Ga 2p3/2", "atom": "Ga6", "which_is": "surface Ga bonded to 3 O, and to N of the species", "atoms_like_it_with_itself": 2, "bond_lengths_ang": {"O": [1.77, 1.85, 1.85], "species N": [2.09]}, "height_over_the_clean_face's_outermost_heavy_atom_ang": -0.1, "binding_energy_eV": {"r²SCAN": 1123.12, "HSE06": 1123.21, "PBEsol": 1122.94}, "shifts": [{"from": "the substrate's own line", "eV": {"r²SCAN": 0.02, "HSE06": 0.0, "PBEsol": 0.04}, "initial-state_part_in_r²SCAN_eV": 0.16, "final-state_part_in_r²SCAN_eV": -0.14}], "in_r²SCAN": {"bader_charge_without_and_with_the_hole_e": [1.83, 2.2], "correction_for_the_hole's_images_already_included_eV": 2.32}}], "agreement_of_the_functionals": {"shifts_whose_sign_they_agree_on": 5, "shifts_whose_sign_they_disagree_on": 0, "other_shifts_within_0.1_eV_of_zero_in_one_or_more": 1, "their_mean_span": "0.08 eV, or 6% of the shifts' mean size"}, "clean_face's_top_atoms'_binding_energies_in_r²SCAN_eV": ["Ga bonded to 3 O, 0.4 Å deep: 1123.61", "Ga bonded to 4 O, 0.4 Å deep: 1123.31", "Ga bonded to 6 O, 1.5 Å deep: 1123.10", "Ga bonded to 4 O, 1.5 Å deep: 1122.93"], "structure": {"about": "In Å, with z along the outward normal. The atoms with lines are numbered, and the rest of the species and the slab's nearest atoms follow.", "cell_ang": [[11.595, 0.0, 0.0], [-2.913, 11.854, 0.0], [0.0, 0.0, 23.0]], "atoms": ["Si1 0.00 0.00 0.00", "N2 -1.69 -0.01 -0.71", "C3 2.56 -0.73 -0.52", "C4 0.72 1.70 0.12", "C5 -0.21 -0.57 1.77", "Ga6 1.02 -1.83 -2.75", "H 0.77 -0.60 2.25", "H -0.80 0.16 2.33", "H -0.67 -1.55 1.91", "H 0.03 2.35 0.65", "H 0.93 2.12 -0.86", "H 1.64 1.66 0.71", "C -2.43 -1.27 -0.43", "C -2.44 1.11 -0.05", "H -3.45 -1.15 -0.80", "H -1.96 -2.10 -0.96", "H -2.49 -1.45 0.64", "H -1.98 2.07 -0.31", "H -2.44 0.99 1.03", "H -3.46 1.11 -0.43", "C 1.03 -2.55 -0.10", "N 1.16 -1.20 -0.76", "H 0.04 -2.96 -0.28", "H 1.24 -2.48 0.96", "H 1.77 -3.21 -0.55", "H 2.68 0.26 -0.95", "H 3.25 -1.44 -0.99", "H 2.78 -0.69 0.55", "O -0.55 -2.64 -2.67", "O 1.18 -0.70 -4.20", "O 2.52 -2.92 -2.78", "Ga -1.73 0.51 -2.74", "O 2.54 1.71 -2.60", "O -0.14 1.27 -2.69", "O 8.36 -3.06 -2.65", "O -3.24 1.57 -2.79", "Ga 4.08 0.93 -3.12", "O 5.18 -2.62 -2.67", "Ga 6.81 -2.27 -3.12", "Ga 1.10 -1.68 -5.79", "Ga 2.45 -4.75 -3.12", "Ga -1.63 -2.59 -4.15", "Ga 2.58 3.50 -3.08", "O 1.14 -4.66 -4.46", "O 5.71 1.27 -2.67", "Ga -3.18 3.40 -3.12", "Ga 4.03 -2.50 -4.14", "Ga 0.91 1.23 -4.19", "O 3.86 -0.53 -4.23", "O -0.51 -2.55 -5.73", "O -1.89 -0.66 -4.17", "O 2.66 -2.71 -5.78"]}, "run_times": ["the ground state of a slab in VASP, in PBEsol and then r²SCAN and then HSE06, with its answer to a field (147 atoms): 3,112 s on 16 vCPUs (AMD EPYC).", "a core hole of a slab in VASP, in PBEsol and then r²SCAN and then HSE06, 6 runs (147 atoms): 1,736 to 3,361 s each on 16 vCPUs (AMD EPYC, Intel Xeon)."]}